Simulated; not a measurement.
{"formula": "AgBi2PdO6", "space_group": "R3", "property": "plasma frequency and Fermi velocity", "method": {"name": "r²SCAN", "program": "The DFT code and BoltzTraP2 26.3.1", "known_error": "In our tests on 28 metals, its plasma frequencies missed the measured ones by 13% in the median and were mostly too high, most of all in the magnets Fe and FeSn, at 1.7 and 2.6 times the measured."}, "notes": ["BoltzTraP2 interpolated the bands from 690 irreducible k-points. The sums over the Fermi surface are at 300 K, without spin–orbit coupling. The plasma frequency is Drude's, unscreened. All electrons are taken to have one mean free path λ, which isn't calculated. Correlations that make electrons heavier are left out.", "These are the figures of the magnetic order that is given, and can change much with that order.", "The remaining notes are on the crystal's structure and ground state.", "Without a U, r²SCAN can turn an insulating oxide or halide with moments into a metal.", "r²SCAN can give a metal moments that are too large, or that the real one lacks, and can choose the wrong order."], "caution": "Some of these results are doubtful; see the notes after them.", "structure": {"cell": {"a": 5.717, "c": 14.835}, "sites": [["Ag", "3a", 0, 0, 0], ["Bi", "3a", 0, 0, 0.2147], ["Bi", "3a", 0, 0, 0.7289], ["Pd", "3a", 0, 0, 0.5206], ["O", "9b", 0.0567, 0.3368, 0.1165], ["O", "9b", 0.056, 0.6545, 0.272]], "relaxed_in": "r²SCAN", "starting_structure": "a calculated one from the Alexandria database"}, "values": {"plasma_frequency_eV": 0.62, "rms_fermi_velocity_1e5_m_per_s": 1.12, "resistivity_times_mean_free_path_1e-16_ohm_m2": 155, "lowest_plasma_frequency_eV": 0.6, "highest_plasma_frequency_eV": 0.62, "resistivity_times_mean_free_path_along_best_axis_1e-16_ohm_m2": 148, "resistivity_times_mean_free_path_along_worst_axis_1e-16_ohm_m2": 171, "spin_polarisation_of_current_percent": -20}, "ground_state": {"method": "r²SCAN", "program": "dft", "energy_above_hull_meV_per_atom": 85, "magnetic_order": "ferromagnetic", "kind_of_order_is_decided_in_this_method": false}, "notes_on_the_results": {"notes": ["The plasma frequency is 0.62 eV in the ab plane and 0.60 along c, with a root mean square of 0.62.", "The resistivity times λ is 148 × 10⁻¹⁶ Ω m² in the ab plane and 171 along c, with a harmonic mean of 155.", "The mean plasma frequency is 0.39 eV for the majority spin and 0.48 eV for the minority spin, which add in squares. In these sums the two spins have 0.09 and 0.08 states per eV and atom, with root-mean-square velocities of 0.96 and 1.28 × 10⁵ m/s. With one relaxation time, the current's spin polarisation is 20%, in favour of the minority spin.", "In this method it has few carriers, whose number rests on a slight overlap of the bands, so these figures are only rough.", "The remaining notes are on the crystal's structure and ground state.", "The magnetic order is undecided, since a rougher run with opposed spins, which are slight within the atomic spheres, ended near or below parallel spins and wasn't followed up."]}, "run_times": {"this_property": ["r²SCAN single point with band energies, 5 runs (10 atoms, 9×9×9 k-mesh, spin-polarised): from 23 s (bands at 90 k-points) to 54 s (bands at 320 k-points) on 16 vCPUs, summing to 3.5 min.", "BoltzTraP2, band interpolation and Boltzmann transport, 3 runs (10 atoms, 5 bands): from 3 s (90 irreducible k-points) to 5 s (690 irreducible k-points) on 4 vCPUs (AMD EPYC), summing to 11 s.", "Together these used 57 vCPU-minutes."]}}